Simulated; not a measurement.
{"formula": "Ag2SiP2", "space_group": "I-42d", "property": "infrared spectrum", "method": {"name": "r²SCAN, from the harmonic vibrations at Γ and the Born charges", "program": "dft", "known_error": "In our tests of r²SCAN on 200 measured infrared and Raman lines of 41 crystals, half of the frequencies were within 1.6% and nine in ten within 7%, soft ones worst, but no intensity was compared with a measurement."}, "notes": ["By symmetry, the optical modes are 2A1 + 3B1, seen in Raman spectra alone; 4B2 + 7E, seen in both Raman and infrared spectra; and 4A2, seen in neither.", "Only a few kinds of bond are examined in naming a mode's motion, so it may also stretch others.", "The lines are at their harmonic, transverse frequencies. Stability away from Γ wasn't calculated. Intensities are areas, averaged over directions and for a mole of the formula as it's written. A relative one has the largest as 100, and is null where symmetry forbids the line. Brackets give the direction of the field that is absorbed. Only the main shares of the kinetic energy are given."], "caution": "The crystal's structure or ground state is in some doubt; see the notes after the results.", "values": {"infrared_active_lines": 11, "strongest_line_cm-1": 509, "its_intensity_km_per_mol": 784, "total_intensity_km_per_mol": 1426, "highest_polar_longitudinal_frequency_cm-1": 527, "lines": [{"frequency_cm-1": 41, "symmetry": "B2 (∥ c)", "relative_intensity": 0, "raman_active": true, "kinetic_energy": "Ag 97%"}, {"frequency_cm-1": 46, "symmetry": "A2", "relative_intensity": null, "raman_active": false, "kinetic_energy": "Ag 91%"}, {"frequency_cm-1": 50, "symmetry": "E (⊥ c)", "relative_intensity": 0, "raman_active": true, "kinetic_energy": "Ag 89%"}, {"frequency_cm-1": 59, "symmetry": "A2", "relative_intensity": null, "raman_active": false, "kinetic_energy": "Ag 96%"}, {"frequency_cm-1": 96, "symmetry": "B1", "relative_intensity": null, "raman_active": true, "kinetic_energy": "Ag 94%"}, {"frequency_cm-1": 97, "symmetry": "A1", "relative_intensity": null, "raman_active": true, "kinetic_energy": "Ag 98%"}, {"frequency_cm-1": 99, "symmetry": "E (⊥ c)", "relative_intensity": 0, "raman_active": true, "kinetic_energy": "Ag 98%"}, {"frequency_cm-1": 127, "symmetry": "B2 (∥ c)", "relative_intensity": 0, "raman_active": true, "kinetic_energy": "Si 45%, P 30%, Ag 25%"}, {"frequency_cm-1": 140, "symmetry": "E (⊥ c)", "relative_intensity": 0, "raman_active": true, "kinetic_energy": "P 37%, Ag 32%, Si 31%"}, {"frequency_cm-1": 232, "symmetry": "E (⊥ c)", "relative_intensity": 2, "raman_active": true, "kinetic_energy": "P 87%"}, {"frequency_cm-1": 254, "symmetry": "B2 (∥ c)", "relative_intensity": 17, "raman_active": true, "kinetic_energy": "P 85%"}, {"frequency_cm-1": 260, "symmetry": "E (⊥ c)", "relative_intensity": 9, "raman_active": true, "kinetic_energy": "P 62%, Si 28%"}, {"frequency_cm-1": 262, "symmetry": "A2", "relative_intensity": null, "raman_active": false, "kinetic_energy": "P 88%"}, {"frequency_cm-1": 285, "symmetry": "B1", "relative_intensity": null, "raman_active": true, "kinetic_energy": "Si 51%, P 44%"}, {"frequency_cm-1": 320, "symmetry": "A1", "relative_intensity": null, "raman_active": true, "kinetic_energy": "P 98%"}, {"frequency_cm-1": 388, "symmetry": "A2", "relative_intensity": null, "raman_active": false, "kinetic_energy": "P 100%", "motion": "stretches Si–P"}, {"frequency_cm-1": 411, "symmetry": "B1", "relative_intensity": null, "raman_active": true, "kinetic_energy": "P 51%, Si 48%", "motion": "stretches Si–P"}, {"frequency_cm-1": 460, "symmetry": "B2 (∥ c)", "relative_intensity": 29, "raman_active": true, "kinetic_energy": "P 63%, Si 37%", "motion": "stretches Si–P"}, {"frequency_cm-1": 469, "symmetry": "E (⊥ c)", "relative_intensity": 24, "raman_active": true, "kinetic_energy": "Si 64%, P 36%", "motion": "stretches Si–P"}, {"frequency_cm-1": 509, "symmetry": "E (⊥ c)", "relative_intensity": 100, "raman_active": true, "kinetic_energy": "Si 52%, P 48%", "motion": "stretches Si–P"}]}, "structure": {"cell": {"a": 6.562, "c": 8.524}, "sites": [["Ag", "8d", 0.4483, 0.25, 0.125], ["Si", "4a", 0, 0, 0], ["P", "8d", 0.8302, 0.25, 0.125]], "relaxed_in": "r²SCAN", "starting_structure": "a calculated one from the Materials Project"}, "ground_state": {"method": "r²SCAN", "program": "dft", "energy_above_hull_meV_per_atom": 0, "magnetic_order": "none"}, "notes_on_the_results": {"notes": ["The Born charges, as means over directions and each element's atoms, are 0.65 for Ag, 2.51 for Si and −1.91 for P. A line's dipole needn't follow from the mean Born charges, since their principal values run from 0.31 to 0.89 for Ag, from 1.93 to 2.80 for Si and from −2.52 to −1.57 for P.", "The remaining notes are on the crystal's structure and ground state.", "In r²SCAN, a gap as narrow as this crystal's is often half the real one, or less."]}, "run_times": {"this_property": ["r²SCAN DFPT Γ-point phonons, permittivity and Born charges with their ground state (10 atoms, 192 k-points, further k-points of its own for the field's response): 76 s on 16 vCPUs (AMD EPYC)."]}}